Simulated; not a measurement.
{"formula": "CuHg2GaS4", "space_group": "I-4", "property": "surface energy and band edges", "of": {"face": "(1 1 0)", "terminations": ["S, with HgGa at 0.17 Å beneath it as cut", "S, with CuHg at 0.17 Å beneath it as cut"]}, "method": {"name": "r²SCAN on a slab", "program": "dft"}, "notes": ["Those differ slightly, which adds to the error of any difference between the runs, and can by itself fail a check.", "The cut breaks 4.6 Hg–S (2.57 to 2.58 Å), 2.3 Cu–S (2.29 Å) and 2.3 Ga–S (2.30 Å) bonds per nm², for the two new faces together.", "The slab's two sides differ, so its energy and stress are their means, and any pair of numbers is in the order of the terminations.", "The slab is bare and stoichiometric. A learned potential (PET-OMat) chose its cut.", "The values leave out spin–orbit coupling.", "The remaining notes are on the crystal's structure and ground state.", "r²SCAN puts Cu's and Ag's filled d levels too high, so such a compound's gap is typically 0.6 to 1.1 eV too narrow, and can close."], "caution": "Some of these results are doubtful; see the notes after them.", "values": {"mean_surface_energy_J_per_m2": null, "ionisation_energy_eV": null, "electron_affinity_eV": null}, "structure": {"cell": {"a": 5.661, "c": 10.972}, "sites": [["Cu", "2a", 0, 0, 0], ["Hg", "2b", 0, 0, 0.5], ["Hg", "2c", 0, 0.5, 0.25], ["Ga", "2d", 0, 0.5, 0.75], ["S", "8g", 0.2075, 0.2506, 0.8758]], "relaxed_in": "r²SCAN", "starting_structure": "a calculated one from the Alexandria database", "slab": {"atoms": 40, "thickness_A": 20.0, "surface_cell": {"a": 6.79, "b": 6.79, "gamma": 107.8}}}, "ground_state": {"method": "r²SCAN", "program": "dft", "energy_above_hull_meV_per_atom": 17, "magnetic_order": "none"}, "notes_on_the_results": {"notes": ["As cut, the slab seems to have an electric field inside, from a polar cut or from charge that passes between its sides, and it wasn't relaxed. Another termination of this face needn't have one. Such a field tilts a slab's levels, and makes its energy depend on its thickness. So its figures are unreliable, and none is given as a value."], "on_the_method": {"known_error": "None applies, since it gives no value."}}, "run_times": {"this_property": ["The learned potential PET-OMat, first guess at the structure, which DFT may not use (8 atoms): 16 s on 4 vCPUs (AMD EPYC).", "The learned potential PET-OMat, screening and relaxations of candidate slabs, 3 runs (at most 128 atoms): from 44 s (1 face) to 3.9 min (14 faces) on 16 vCPUs, summing to 5.8 min.", "r²SCAN single point, 22 runs: from 18 s (16 atoms, 105 k-points) to 5.3 min (64 atoms, 48 k-points, cell with vacuum) on 16 vCPUs (AMD EPYC), summing to 44 min.", "r²SCAN single point, 4 runs: from 19 s (8 atoms, 225 k-points) to 61 s (16 atoms, 105 k-points) on 4 vCPUs (AMD EPYC), summing to 2.7 min.", "r²SCAN relaxation in a fixed cell, 10 runs (cell with vacuum): from 54 s (48 atoms, 8 k-points, 5 steps) to 5.0 min (64 atoms, 24 k-points, 7 steps) on 16 vCPUs (AMD EPYC), summing to 22 min.", "r²SCAN single point with band energies, 2 runs (cell with vacuum): 3.5 min (80 atoms, 12 k-points, bands at 14 k-points) and 3.7 min (72 atoms, 10 k-points, bands at 22 k-points) on 16 vCPUs (AMD EPYC).", "r²SCAN single point with band energies (8 atoms, 5×5×5 k-mesh, bands at 1 k-point): 10 s on 4 vCPUs (AMD EPYC).", "HSE06 single point (8 atoms, 5×5×5 k-mesh): 17 s on 16 vCPUs (AMD EPYC).", "HSE06 single point, 4 runs: from 44 s (8 atoms, 5×5×5 k-mesh) to 55 min (48 atoms, 6 k-points, cell with vacuum) on 16 vCPUs (AMD EPYC), summing to 2.5 h.", "HSE06 single point with band energies (8 atoms, 5×5×5 k-mesh, bands at 3 k-points): 38 s on 16 vCPUs (AMD EPYC).", "Together these used 62 vCPU-hours.", "These runs were for 5 cuts of its faces together."]}}